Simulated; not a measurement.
{"formula": "Ca2TaPt4Ge3", "space_group": "P-4m2", "property": "optical response and colour of a metal", "method": {"name": "r²SCAN", "program": "dft", "known_error": "In our tests on 21 metals, its reflectance near 633 nm missed the measured one by 4 percentage points in the median, but by 19 to 28 in copper, TiN and AuAl₂, and in an earlier test by 38 in VN."}, "notes": ["The spectrum is that of independent particles, without local fields or spin–orbit coupling. The free electrons' damping isn't calculated, but taken as 0.1 eV. The transitions between bands are smeared by 0.1 eV, and their lifetimes, which would smooth peaks and dips, are left out.", "A reflectance is a flat surface's at normal incidence, and the colour is that of its mirror reflection in daylight. They and ε are means over polarisations. The film is free-standing and has that mean ε, and the sunlight is AM1.5G. The sphere is far smaller than the wavelength, and a value for a range is a mean over photon energy. The dip is the lowest clear local minimum from 390 to 750 nm, and its place is only rough.", "The lowest plasmon is taken as the first energy at which ε₁ rises through zero with an ε₂ under 2, or under 5 if that zero is sharp. The strongest peak of energy loss can lie far higher. Over 8 eV ε₁ often grazes zero, so the plasmon can be many eV wide, and another zero could have counted. Its energy hasn't been tested against measurement."], "values": {"unscreened_plasma_energy_of_free_electrons_eV": 2.54, "least_unscreened_plasma_energy_over_polarisations_eV": 2.31, "polarisation_of_plasmon_and_onset": "across c", "lowest_plasmon_eV": 15.39, "interband_onset_eV": null, "reflectance_percent": {"450 nm": 50, "550 nm": 46, "633 nm": 45, "650 nm": 46}, "permittivity_at_633_nm": {"ε1": 3.7, "ε2": 16}, "dip_in_reflectance": {"wavelength_nm": 610, "reflectance_percent": 45}, "interband_ε2": {"0.5 eV": 61, "0.75 eV": 30, "1 eV": 21, "1.25 eV": 17, "1.5 eV": 17, "2 eV": 15, "3 eV": 11, "5 eV": 8.4}, "colour_CIELAB": {"L*": 73, "a*": 1, "b*": -3, "C*": 3}, "sunlight_absorbed_by_an_opaque_piece_percent": 50, "daylight_through_a_10_nm_film_percent": 27, "width_of_hyperbolic_range_eV": 0.0, "absorption_of_a_small_sphere_in_water_um2_per_um3": {"400 to 700 nm": 15, "700 to 1350 nm": 6.9}, "mean_interband_ε2_from_800_to_2500_nm": 25}, "structure": {"cell": {"a": 4.139, "c": 10.994}, "sites": [["Ca", "2g", 0, 0.5, 0.2642], ["Ta", "1a", 0, 0, 0], ["Pt", "1c", 0.5, 0.5, 0.5], ["Pt", "1d", 0, 0, 0.5], ["Pt", "2g", 0, 0.5, 0.86], ["Ge", "1b", 0.5, 0.5, 0], ["Ge", "2g", 0, 0.5, 0.6368]], "relaxed_in": "r²SCAN", "starting_structure": "a calculated one from the Alexandria database"}, "ground_state": {"method": "r²SCAN", "program": "dft", "energy_above_hull_meV_per_atom": 67, "magnetic_order": "none"}, "notes_on_the_results": {"notes": ["The free electrons' plasma energy is 2.54 eV (2.6 across c and 2.3 along c). The plasmon is given for light polarised across c, where the crystal conducts best. That polarisation's ε₁ first rises through zero at 1.18 eV, but with an ε₂ of 15 that is too damped to count as a plasmon. The lowest zero that is sharp, or has little loss, is the plasmon at 15.39 eV.", "For light polarised across c, the ε₂ of the transitions between bands is already over 1 at 0.3 eV, the lowest energy that is looked at, so no onset is given. A clear window, in which it stays under 1 just above the plasmon, is looked for only where the plasmon lies under 5 eV.", "At 633 nm, by axis, ε is 5.2 + 12i across c and 0.83 + 23i along c. Depending on the polarisation, it reflects 40% across c and 55% along c, a contrast of 15 points.", "The absorption of a small sphere of it in water has no strong, clear peak between 0.5 and 5 eV, but rises to 46 μm² per μm³ by 5 eV. The sphere's plasmon needs ε₁ near −3.5 and a small ε₂.", "From 2.29 eV to 3.79 eV, ε₁ is negative for one polarisation and positive for another, and that is the widest of several such stretches. But to count as hyperbolic it has to be larger in size than ε₂ in both, and no such range is 0.05 eV wide. Within that stretch it comes nearest at 2.65 eV, where ε is 5.5 + 14i across c and −7.0 + 19i along c."]}, "run_times": {"this_property": ["r²SCAN single point with independent-particle optics (10 atoms, 324 k-points, 162-point k-mesh for the optics, 165 bands, k·p interpolation between the k-points): 2.4 min on 4 vCPUs (Intel Xeon)."]}}